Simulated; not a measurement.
{"formula": "CaNb2O6", "space_group": "Pbcn", "property": "an insulator's quasiparticle gap, with spin–orbit coupling", "method": {"name": "G₀W₀ with spin–orbit coupling, starting from the crystal as relaxed in r²SCAN", "program": "dft", "run_in": "G₀W₀ with spin–orbit coupling", "as_run": ["G₀W₀ from r²SCAN, by the DFT code, on the structure that r²SCAN relaxed in the DFT code, with the screening's full dependence on frequency and without phonons. Each band edge is then moved as spin–orbit coupling moves it in r²SCAN."], "by_quantity": ["band gap, least direct gap: G₀W₀ from r²SCAN, plus r²SCAN's shift by spin–orbit coupling"], "in_general": "One step of many-body perturbation theory corrects the band edges, usually r²SCAN's. With elements beyond Ni, each then moves as spin–orbit coupling moves it in r²SCAN. Excitons and phonons are left out. On 23 heavy-atom crystals it missed measured gaps by 0.2 eV on average and 0.9 at worst, mostly too wide. Beyond those, CsF's was 0.8 too narrow. Copper's filled d levels make gaps about 1 eV too narrow, probably partly because our basis is incomplete. The DFT code calculates the quasiparticle levels, and r²SCAN's with and without the coupling. Our own scripts extrapolate the first in plane waves and k-points, interpolate them onto the crystal's denser bands, and add the coupling's effect.", "caveats": ["No parameter was fitted to measurement, but r²SCAN is G₀W₀'s usual start here because it came nearest to measured gaps in tests, which may have included this crystal."]}, "notes": ["G₀W₀ from r²SCAN, by the DFT code, on the structure that r²SCAN relaxed in the DFT code, with the screening's full dependence on frequency and without phonons. Each band edge is then moved as spin–orbit coupling moves it in r²SCAN."], "values": {"band_gap_by_G₀W₀_plus_r²SCAN's_shift_by_spin–orbit_coupling_in_eV": 5.79, "least_direct_gap_by_G₀W₀_plus_r²SCAN's_shift_by_spin–orbit_coupling_in_eV": 5.89, "excess_of_the_least_direct_gap_over_the_band_gap_by_G₀W₀_plus_r²SCAN's_shift_by_spin–orbit_coupling_in_eV": 0.1}, "structure": {"cell": {"a": 15.001, "b": 5.784, "c": 5.218}, "sites": [["Ca", "4c", 0, 0.2221, 0.25], ["Nb", "8d", 0.1651, 0.3138, 0.7009], ["O", "8d", 0.0884, 0.0986, 0.5954], ["O", "8d", 0.0997, 0.4304, 0.9916], ["O", "8d", 0.243, 0.3599, 0.3766]], "relaxed_in": "r²SCAN", "starting_structure": "a measured one from the Crystallography Open Database"}, "notes_on_the_results": {"notes": ["Band gap in G₀W₀, with spin–orbit coupling: 5.79 eV, indirect, from a point near k = (0, 0, 0.32) to Γ. The least direct gap is 5.89 eV, at Γ. Here k is in the reciprocal axes of the conventional cell. Without the coupling the band gap is 5.79 eV. The steps and the error that follow are of that gap.", "In r²SCAN, G₀W₀'s two edge states lie 4.22 eV apart. With bare exact exchange in place of r²SCAN's exchange and correlation they would lie 15.0 eV apart, so screening takes back 9.2 eV. The quasiparticles' weights Z are 0.76 at the top and 0.79 at the bottom.", "Convergence: 18 k-points, with the screening and the empty bands cut off at 100 eV, give an unconverged 5.61 eV. Extrapolating the mesh, from 9 and 18 points, changes that by −0.01 eV. Extrapolating the basis, by runs with harder PAW files and cutoffs of up to 260 eV on a coarser mesh, and by a remainder that is fitted to higher cutoffs in small cells, changes it by +0.19 eV. The numerical error is about ±0.07 eV, mostly from the basis."], "on_the_method": {"caveats": ["The numerical error is about ±0.07 eV, mostly from the basis."], "uncertainty_of_the_calculation": {"band gap": "0.07 eV"}}}, "run_times": {"this_calculation": ["G₀W₀@r²SCAN quasiparticle energies with their ground state, 3 runs (36 atoms): from 3.1 min (2 k-points, 1,250 bands, 105 eV screening cutoff) to 13 min (2 k-points, 2,323 bands, 165 eV screening cutoff) on 16 vCPUs, summing to 21 min.", "G₀W₀@r²SCAN quasiparticle energies with their ground state, 2 runs (36 atoms): 15 min (18 k-points, 1,172 bands, 100 eV screening cutoff) and 24 min (2 k-points, 4,454 bands, 260 eV screening cutoff) on 60 vCPUs.", "G₀W₀@r²SCAN quasiparticle energies with their ground state (36 atoms, 2 k-points, 1,172 bands, 100 eV screening cutoff): 5.5 min on 4 vCPUs (Intel Xeon).", "r²SCAN single point with band energies, 2 runs (36 atoms, 24 k-points): 17 s (bands at 6 k-points) and 29 s (bands at 2 k-points) on 4 vCPUs.", "r²SCAN+SOC single point with band energies (36 atoms, 24 k-points, with a search for the band edges over many further k-points): 19 min on 16 vCPUs (AMD EPYC).", "Together these used 50 vCPU-hours."]}}